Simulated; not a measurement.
{"formula": "NbW", "space_group": "Cmmm", "property": "plasma frequency and Fermi velocity", "method": {"name": "r²SCAN", "program": "The DFT code and BoltzTraP2 26.3.1", "known_error": "In our tests on 28 metals, its plasma frequencies missed the measured ones by 13% in the median and were mostly too high, most of all in the magnets Fe and FeSn, at 1.7 and 2.6 times the measured."}, "notes": ["BoltzTraP2 interpolated the bands from 884 irreducible k-points. The sums over the Fermi surface are at 300 K, without spin–orbit coupling. The plasma frequency is Drude's, unscreened. All electrons are taken to have one mean free path λ, which isn't calculated. Correlations that make electrons heavier are left out."], "values": {"plasma_frequency_eV": 8.13, "rms_fermi_velocity_1e5_m_per_s": 8.61, "resistivity_times_mean_free_path_1e-16_ohm_m2": 6.84, "lowest_plasma_frequency_eV": 8.1, "highest_plasma_frequency_eV": 8.18, "resistivity_times_mean_free_path_along_best_axis_1e-16_ohm_m2": 6.77, "resistivity_times_mean_free_path_along_worst_axis_1e-16_ohm_m2": 6.88}, "structure": {"cell": {"a": 3.218, "b": 4.546, "c": 4.579}, "sites": [["Nb", "2a", 0, 0, 0], ["W", "2c", 0.5, 0, 0.5]], "relaxed_in": "r²SCAN", "starting_structure": "a calculated one from the Materials Project"}, "ground_state": {"method": "r²SCAN", "program": "dft", "energy_above_hull_meV_per_atom": 18, "magnetic_order": "none"}, "notes_on_the_results": {"notes": ["The plasma frequency is 8.18 eV along c, 8.10 along a and 8.10 along b, with a root mean square of 8.13. On their own k-mesh, these sums have 0.57 states per eV and atom at the Fermi level.", "The resistivity times λ is 6.77 × 10⁻¹⁶ Ω m² along b, 6.86 along c and 6.88 along a, with a harmonic mean of 6.84.", "The remaining notes are on the crystal's structure and ground state.", "The crystal lies 18 meV per atom above another structure of this formula, one from OQMD in space group Fd-3m."]}, "run_times": {"this_property": ["r²SCAN single point with band energies, 3 runs (2 atoms, 1,372 k-points): from 8 s (bands at 339 k-points) to 11 s (bands at 884 k-points) on 4 vCPUs (AMD EPYC), summing to 28 s.", "BoltzTraP2, band interpolation and Boltzmann transport, 2 runs (2 atoms, 4 bands): 9 s (339 irreducible k-points) and 11 s (884 irreducible k-points) on 4 vCPUs (AMD EPYC).", "Together these used 3.2 vCPU-minutes."]}}